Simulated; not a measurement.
{"formula": "Co2RhIr", "space_group": "I-4m2", "property": "band gap", "method": {"name": "HSE06, without phonons or spin–orbit coupling", "program": "dft", "known_error": "In our tests HSE06 closed several narrow gaps, of up to 0.3 eV, and an optical one of 0.75 eV. A zero can also be false where the real crystal has a lower symmetry."}, "notes": ["The remaining notes are on the crystal's structure and ground state.", "r²SCAN puts the magnetic metals Cr, Fe and Co too low in energy beside many of their compounds, so one that has been made can seem unstable, most of all where that element is among its competing phases.", "r²SCAN can give a metal moments that are too large, or that the real one lacks, and can choose the wrong order."], "values": {"band_gap_eV": 0.0}, "structure": {"cell": {"a": 3.693, "c": 7.384}, "sites": [["Co", "2a", 0, 0, 0], ["Co", "2c", 0, 0.5, 0.25], ["Rh", "2b", 0, 0, 0.5], ["Ir", "2d", 0, 0.5, 0.75]], "relaxed_in": "r²SCAN", "starting_structure": "a calculated one from the Alexandria database"}, "ground_state": {"method": "r²SCAN", "program": "dft", "energy_above_hull_meV_per_atom": 81, "band_gap_eV": 0.0, "band_gap_with_spin_orbit_eV": 0.0, "magnetic_order": "ferromagnetic"}, "notes_on_the_results": {"notes": ["Neither spin has a gap at the Fermi level in HSE06.", "The remaining notes are on the crystal's structure and ground state.", "Another structure of this formula, one built by analogy with a form of Mn₂RhIr, in space group Fm-3m, lies 26 meV per atom below the crystal."]}, "run_times": {"this_property": ["HSE06 single point with band energies (4 atoms, 432 k-points, bands at 11 k-points, spin-polarised): 37 s on 16 vCPUs (AMD EPYC).", "HSE06 single point (4 atoms, 432 k-points, spin-polarised): 25 s on 16 vCPUs (AMD EPYC).", "Together these used 17 vCPU-minutes."]}}